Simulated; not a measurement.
{"layers_of": "NO", "formula": "NO", "series": "Only the coverage changes.", "face": "D0₂₃-ZrAl₃(110)", "about": "Part of a network of reactions for the thermal atomic layer deposition of ZrAl3 on itself. The slab was cut from the crystal at rev-vdW-DF2's lattice (a = 4.007, c = 17.296 Å), and is 8.6 Å thick, with its lowest 57% of atoms held and Al outermost. In rev-vdW-DF2 it had the lowest surface energy of 26 endings of 5 low-index faces that aren't polar, each in its smallest cell, at chemical potentials midway between those of the film's equilibria with its two neighbouring solids. In rev-vdW-DF2's tests of this slab with Cl, CO and an adatom, a finer k-mesh than the energies' moved an energy of adsorption by up to 0.03 eV (1.9%), a wider cell (where the site was the same) by 0.01 eV (0.7%), and more held layers by 0.05 eV (3.6%), where the percentages are of those energies' mean size. The film is taken to be this form of the crystal, though it may grow in another, or be amorphous.", "method": "Plane-wave PAW DFT in our DFT code. rev-vdW-DF2 made the structures and vibrations, from starts that learned potentials proposed, and r²SCAN+rVV10, optB88-vdW and RPBE are single points on those structures. optB88-vdW is close kin to rev-vdW-DF2, so their agreement shows little. RPBE has no dispersion, so it binds large fragments too weakly, to the slab and to each other. A star marks what is adsorbed. Energies are electronic, with no zero-point energy unless they say so. PET-MAD ran with D3 dispersion. The slab is Al66Zr18, with its lowest 48 atoms held, in a cell of 1.47 nm² by 25 Å, with a dipole correction. Its k-mesh is 2×2 shifted for structures and 3×3 shifted for energies, which are extrapolated from a Gaussian smearing of 0.2 eV. Each energy had a search for lower electronic states. rev-vdW-DF2's also tested for a magnet, and the other methods have spin only where it found one. Each layer is the lowest that was found with every copy whole and touching the slab, and with no atom of the slab over about 1.8 Å from its site. It has to repeat with the cell, so an order that doesn't fit is missed. Copies may not come within bonding distance, of about 1.25 single bonds, except by metal, Si or B atoms, or as bare P. Nothing here tests a layer against breaking up, or against a compound of the film.", "known_errors": ["Against 9 binding energies of H, O and small molecules on Ru, Rh and Ir, derived from measurements, the mean absolute error was 0.33 eV (29% of the mean size) in rev-vdW-DF2, 0.49 (43%) in r²SCAN+rVV10, 0.33 (29%) in optB88-vdW and 0.29 (25%) in RPBE. In rev-vdW-DF2, all of them were too strong. RPBE's error is mostly that of NH₃ and two alkanes, which it binds too weakly or not at all. In rev-vdW-DF2, 7 differences between them of over 0.2 eV (0.61 on average) were 25% off, and 100% had the right sign. So rev-vdW-DF2 missed our pass mark (0.2 eV and 25%, with differences under 50% off and 85% right in sign). Trends between faces are barely tested. No measured case had a halogen, a precursor or a large ligand, or was on Mo or a compound.", "Against the 7 densest layers seen in vacuum on Ru and Rh, the mean absolute error was 0.10 of a layer (17% of the mean size) in rev-vdW-DF2, 0.14 (23%) in r²SCAN+rVV10, 0.10 (17%) in optB88-vdW and 0.08 (14%) in RPBE. Ours end where one more molecule binds by under 30 kT, partly at assumed temperatures, and Cl's and Br's were 56% and 31% too dense in rev-vdW-DF2, though slow sticking may limit the measured ones. Against 2 measured falls of binding with coverage on Ru, the mean absolute error was 0.18 eV (41% of the mean size) in rev-vdW-DF2, 0.15 (34%) in r²SCAN+rVV10, 0.18 (40%) in optB88-vdW and 0.07 (16%) in RPBE. So rev-vdW-DF2 met our pass mark (20% in the layers, and 0.2 eV and 50% in the falls). No measured case was of a large ligand, or on Mo or a compound.", "For 42 random fragments and faces, a search twice as long from another seed differed by 0.010 eV a copy on average over 216 counts (4% of their mean change with coverage), and 0.24 at worst, where no atom of the slab had moved by over 0.8 Å. Where one had, it was 0.037 eV a copy on average over 69 counts (11% of their mean change with coverage), and 0.23 at worst.", "In 54 random cases with no spin in the narrower cells, VASP's r²SCAN+rVV10 gave the changes in a copy's mean energy with coverage within 0.011 eV of this program's on average (2.4% of their mean size), and 0.05 eV at worst."], "search": "At each count the learned potential PET-MAD began 64 to 128 relaxations, of ordered and random arrangements and of changes to the lowest. Another learned potential also ranked the lowest, with short anneals. DFT relaxed up to 7 of each count, and a lower one may exist.", "reaction": "NO(g) → NO*", "how_to_read": "A further copy's energy is the mean for those added since the row before. Structures have z from the clean slab's highest atom. Only the last listed copy vibrates, with everything else still, and it needn't be a typical one.", "clean_face_in_rev-vdW-DF2": {"sides_Å": [[12.13, 0.0], [-0.21, 12.12]], "repeats_of_its_smallest_cell": 3, "work_function_eV": 4.21, "highest_atoms_Å": "Zr 9.42 6.63 -1.50; Zr 5.44 2.59 -1.50; Zr 1.26 10.68 -1.50; Zr 10.65 1.44 -1.50; Zr 6.47 9.53 -1.50; Zr 2.50 5.49 -1.50; Al 0.51 3.47 -1.13; Al 8.45 11.56 -1.13; Al 4.48 7.51 -1.12; Al 7.44 4.61 -1.13; Al 3.46 0.57 -1.13; Al 11.41 8.65 -1.13; Al 4.97 5.06 0.00; Al 1.00 1.02 0.00; Al 8.94 9.10 0.00; Al 6.94 7.06 0.00; Al 2.97 3.02 0.00; Al 10.91 11.10 0.00; Al 12.02 6.06 -0.31; Al 8.05 2.02 -0.31; Al 3.87 10.10 -0.31; Al 10.03 4.04 -0.31; Al 5.85 12.12 -0.31; Al 1.88 8.08 -0.31"}, "layers": [{"copies": 1, "per_nm²": 0.7, "each_further_copy_eV": {"rev-vdW-DF2": -3.22, "r²SCAN+rVV10": -3.19, "optB88-vdW": -3.31, "RPBE": -2.23, "range": "1.08 eV, 36% of their mean size (0.12 eV without RPBE)", "signs": "agree"}, "in_rev-vdW-DF2": {"copies_by_their_bonds": {"N to 2 Al and 1 Zr; O to 1 Al and 1 Zr": 1}, "bonds_to_the_slab_Å": {"N–Al": "1.89 to 1.91", "N–Zr": "2.27", "O–Al": "1.89", "O–Zr": "2.22"}, "mean_bader_charge_e": -2.33, "work_function_eV": 4.23, "largest_move_of_a_slab_atom_Å": 0.25, "the_last_copy's_wavenumbers_cm-1": "280 336 354 424 613 762", "structure_Å": "N 7.04 3.42 0.00; O 5.69 3.53 0.59"}}, {"copies": 4, "per_nm²": 2.7, "each_further_copy_eV": {"rev-vdW-DF2": -3.02, "r²SCAN+rVV10": -2.97, "optB88-vdW": -3.11, "RPBE": -2.03, "range": "1.08 eV, 39% of their mean size (0.14 eV without RPBE)", "signs": "agree"}, "mean_of_all_copies_eV": {"rev-vdW-DF2": -3.07, "r²SCAN+rVV10": -3.03, "optB88-vdW": -3.16, "RPBE": -2.08}, "in_rev-vdW-DF2": {"copies_by_their_bonds": {"N to 2 Al and 1 Zr; O to 1 Al and 1 Zr": 3, "N to 3 Al and 1 Zr; O to 1 Al and 1 Zr": 1}, "bonds_to_the_slab_Å": {"N–Al": "1.89 to 2.49", "N–Zr": "2.26 to 2.30", "O–Al": "1.82 to 1.89", "O–Zr": "2.22 to 2.25"}, "to_the_nearest_other_copy_Å": "3.08 to 4.61", "mean_bader_charge_e": -2.35, "work_function_eV": 4.29, "largest_move_of_a_slab_atom_Å": 0.38, "the_last_copy_is_bonded": "N to 2 Al and 1 Zr; O to 1 Al and 1 Zr", "the_last_copy's_wavenumbers_cm-1": "282 334 362 431 600 777", "structure_Å": "N 4.94 8.61 0.07; O 6.32 8.54 0.59; N 9.03 0.53 0.01; O 10.38 0.47 0.65; N 0.36 9.14 0.06; O 0.33 10.54 0.65; N 0.90 4.59 0.02; O 2.25 4.56 0.57"}}, {"copies": 6, "per_nm²": 4.1, "mean_of_all_copies_eV": {"rev-vdW-DF2": -3.04, "r²SCAN+rVV10": -3.01, "optB88-vdW": -3.15, "RPBE": -2.07}, "in_rev-vdW-DF2": {"copies_by_their_bonds": {"N to 2 Al and 1 Zr; O to 1 Al and 1 Zr": 5, "N to 2 Al and 1 Zr; O to 1 Zr": 1}, "bonds_to_the_slab_Å": {"N–Al": "1.87 to 1.95", "N–Zr": "2.17 to 2.33", "O–Al": "1.83 to 1.89", "O–Zr": "2.09 to 2.27"}, "to_the_nearest_other_copy_Å": "2.61 to 4.10", "work_function_eV": 4.38, "largest_move_of_a_slab_atom_Å": 1.05, "the_last_copy_is_bonded": "N to 2 Al and 1 Zr; O to 1 Al and 1 Zr", "the_last_copy's_wavenumbers_cm-1": "261 283 329 434 571 750", "structure_Å": "N 9.73 2.44 0.55; O 10.75 1.42 0.84; N 3.42 6.97 -0.04; O 3.53 5.63 0.64; N 10.98 7.58 0.02; O 9.62 7.67 0.58; N 2.37 9.62 0.54; O 1.43 10.67 0.85; N 7.11 3.32 -0.20; O 5.93 3.67 0.65; N 4.62 0.82 -0.16; O 3.95 1.97 0.48"}}, {"copies": 8, "per_nm²": 5.4, "mean_of_all_copies_eV": {"rev-vdW-DF2": -2.93, "r²SCAN+rVV10": -2.91, "optB88-vdW": -3.05, "RPBE": -1.94}, "in_rev-vdW-DF2": {"copies_by_their_bonds": {"N to 2 Al and 1 Zr; O to 1 Al and 1 Zr": 4, "N to 3 Al and 1 Zr; O to 1 Al": 2, "N to 3 Al and 1 Zr; O to 1 Al and 1 Zr": 1, "N to 2 Al and 1 Zr; O to 1 Al": 1}, "bonds_to_the_slab_Å": {"N–Al": "1.83 to 2.44", "N–Zr": "2.03 to 2.62", "O–Al": "1.78 to 1.90", "O–Zr": "2.18 to 2.34"}, "to_the_nearest_other_copy_Å": "2.62 to 3.42", "work_function_eV": 4.67, "largest_move_of_a_slab_atom_Å": 1.52, "the_last_copy_is_bonded": "N to 3 Al and 1 Zr; O to 1 Al", "the_last_copy's_wavenumbers_cm-1": "244 278 402 511 578 865", "structure_Å": "N 8.39 4.91 -0.11; O 8.40 6.18 0.60; N 7.69 11.57 0.09; O 7.67 10.13 0.60; N 3.01 -0.44 -0.09; O 2.49 0.29 1.09; N 6.58 1.91 0.29; O 7.44 1.98 1.38; N 10.62 0.43 0.74; O 11.67 1.44 0.80; N 3.46 7.21 -0.01; O 3.52 5.84 0.51; N 0.86 9.22 -0.02; O 0.40 10.48 0.57; N 0.85 6.61 0.27; O 1.24 7.07 1.58"}}, {"copies": 10, "per_nm²": 6.8, "mean_of_all_copies_eV": {"rev-vdW-DF2": -2.61, "r²SCAN+rVV10": -2.59, "optB88-vdW": -2.71, "RPBE": -1.69}, "in_rev-vdW-DF2": {"copies_by_their_bonds": {"N to 2 Al and 1 Zr; O to 1 Al and 1 Zr": 5, "N to 2 Al and 1 Zr; O to 1 Al": 2, "N to 2 Al": 2, "N to 3 Al and 1 Zr; O to 1 Al and 1 Zr": 1}, "bonds_to_the_slab_Å": {"N–Al": "1.80 to 2.48", "N–Zr": "2.12 to 2.70", "O–Al": "1.79 to 1.90", "O–Zr": "2.18 to 2.32"}, "to_the_nearest_other_copy_Å": "2.50 to 3.15", "work_function_eV": 5.14, "moment_of_the_cell_μB": 0.68, "largest_move_of_a_slab_atom_Å": 1.25, "the_last_copy_is_bonded": "N to 2 Al", "the_last_copy's_wavenumbers_cm-1": "144 188 260 392 492 1295", "structure_Å": "N 10.51 0.48 0.70; O 11.62 1.43 0.76; N 1.10 6.35 0.49; O 1.41 6.99 1.68; N 3.49 7.28 -0.08; O 3.66 5.97 0.50; N 7.65 11.67 0.08; O 7.68 10.26 0.62; N 0.73 9.13 -0.12; O 0.43 10.47 0.51; N 2.88 11.75 -0.09; O 2.25 12.42 1.05; N 7.07 2.11 0.06; O 5.84 1.52 0.65; N 8.46 4.93 -0.15; O 8.45 6.20 0.56; N 10.17 9.32 1.46; O 10.93 9.08 2.41; N 4.25 3.64 1.27; O 4.54 2.92 2.25"}}, {"copies": 11, "per_nm²": 7.5, "mean_of_all_copies_eV": {"rev-vdW-DF2": -2.72, "r²SCAN+rVV10": -2.72, "optB88-vdW": -2.83, "RPBE": -1.8}, "in_rev-vdW-DF2": {"copies_by_their_bonds": {"N to 2 Al and 1 Zr; O to 1 Al and 1 Zr": 7, "N to 2 Al": 2, "N to 2 Al and 1 Zr; O to 1 Al": 1, "N to 2 Al and 1 Zr; O to 1 Zr": 1}, "bonds_to_the_slab_Å": {"N–Al": "1.85 to 2.18", "N–Zr": "2.09 to 2.31", "O–Al": "1.79 to 2.03", "O–Zr": "2.10 to 2.36"}, "to_the_nearest_other_copy_Å": "2.61 to 2.96", "work_function_eV": 5.3, "moment_of_the_cell_μB": 1.09, "largest_move_of_a_slab_atom_Å": 1.53, "the_last_copy_is_bonded": "N to 2 Al and 1 Zr; O to 1 Al and 1 Zr", "the_last_copy's_wavenumbers_cm-1": "254 294 454 472 639 770", "structure_Å": "N 0.61 11.48 0.55; O 0.04 10.80 1.73; N 4.62 8.86 -0.26; O 5.81 8.36 0.35; N 4.02 6.30 -0.18; O 2.77 6.83 0.48; N 5.16 1.63 0.62; O 6.36 2.50 0.69; N 0.79 4.78 -0.15; O 2.01 4.32 0.53; N 12.18 2.24 -0.23; O 10.99 2.74 0.53; N 8.23 8.02 1.91; O 7.55 8.76 2.66; N 8.95 0.73 -0.18; O 10.13 0.28 0.54; N 9.37 5.63 0.70; O 10.41 6.69 0.75; N 4.38 4.06 1.78; O 4.95 3.50 2.76; N 7.93 10.38 -0.12; O 6.72 10.85 0.56"}}, {"copies": 12, "per_nm²": 8.2, "mean_of_all_copies_eV": {"rev-vdW-DF2": -2.59, "r²SCAN+rVV10": -2.59, "optB88-vdW": -2.69, "RPBE": -1.69}, "in_rev-vdW-DF2": {"copies_by_their_bonds": {"N to 2 Al and 1 Zr; O to 1 Al and 1 Zr": 9, "N to 2 Al": 3}, "bonds_to_the_slab_Å": {"N–Al": "1.86 to 2.17", "N–Zr": "2.08 to 2.27", "O–Al": "1.81 to 2.04", "O–Zr": "2.19 to 2.39"}, "to_the_nearest_other_copy_Å": "2.59 to 2.71", "work_function_eV": 5.58, "moment_of_the_cell_μB": 1.91, "largest_move_of_a_slab_atom_Å": 0.81, "the_last_copy_is_bonded": "N to 2 Al and 1 Zr; O to 1 Al and 1 Zr", "the_last_copy's_wavenumbers_cm-1": "221 289 395 449 589 696", "structure_Å": "N 12.11 2.31 -0.15; O 10.92 2.82 0.56; N 7.92 10.39 -0.15; O 6.74 10.91 0.56; N 3.95 6.35 -0.15; O 2.77 6.87 0.56; N 8.30 8.10 1.80; O 8.88 7.56 2.78; N 4.33 4.05 1.80; O 4.91 3.52 2.78; N 0.36 0.01 1.80; O 0.94 -0.52 2.78; N 0.79 4.77 -0.19; O 1.97 4.33 0.54; N 8.95 0.73 -0.19; O 10.13 0.29 0.54; N 4.76 8.81 -0.19; O 5.95 8.37 0.54; N 0.97 9.73 0.60; O 2.15 10.63 0.69; N 9.12 5.69 0.60; O 10.31 6.59 0.69; N 5.15 1.65 0.60; O 6.33 2.55 0.69"}}], "denser_layers": "With 13 copies PET-MAD's relaxations left no such layer: a copy broke up (22 starts); two copies came within bonding distance (10 starts). DFT didn't try that count. So the last row is where the search ended, and a real layer may saturate before or after it.", "unevenness": "In rev-vdW-DF2 these counts lie above patches of a thinner and a denser layer: 10 (1.66 eV a cell). Either the copies gather into islands, or the denser layer rebuilds the face, or the cell or the search missed a lower arrangement.", "lower_structures": ["In rev-vdW-DF2, with 1 in the cell, a start in which a copy broke up ended 3.07 eV a cell lower, so that layer is at best metastable.", "In rev-vdW-DF2, with 4 in the cell, a start in which a copy broke up ended 4.14 eV a cell lower, so that layer is at best metastable.", "In rev-vdW-DF2, with 6 in the cell, a start in which a copy broke up ended 5.76 eV a cell lower, so that layer is at best metastable.", "In rev-vdW-DF2, with 8 in the cell, a start in which a copy broke up ended 7.19 eV a cell lower, so that layer is at best metastable.", "In rev-vdW-DF2, with 10 in the cell, a start in which a copy broke up ended 19.43 eV a cell lower, so that layer is at best metastable.", "In rev-vdW-DF2, with 11 in the cell, a start in which a copy broke up ended 37.70 eV a cell lower, so that layer is at best metastable."], "whether_the_methods_agree_on_further_copies": {"margin_eV": 0.05, "on_each_member's_sign": {"agree": 2, "disagree": 0}, "on_each_pair's_order": {"agree": 1, "disagree": 0}}, "doubts": ["Some of these results are doubtful; see the notes after them."], "notes_on_the_results": {"doubts": ["With 6, 8, 10, 11, 12 in the cell, atoms of the slab move by up to 1.5 Å, which the listed structures don't show. So those energies include a lifting of atoms or a rebuilding of the face, which wasn't searched for itself. They can lie several eV a cell above the lowest, so no further copy's energy is listed between such a row and the next."]}, "run_times": ["a search for a fragment's layers with the learned potential PET-MAD (114 atoms): 7,861 s on 16 vCPUs (AMD EPYC).", "anneals by molecular dynamics, and relaxations with a learned potential, and not DFT, 7 runs (86 to 108 atoms): 91 to 132 s each on one shared H100.", "relaxations with a learned potential, and not DFT, 7 runs (86 to 108 atoms): 1 to 5 s each on one shared H100.", "rev-vdW-DF2 relaxation of a slab in our DFT code, 29 runs (84 to 108 atoms): 34 to 1,059 s each on 16 vCPUs (AMD EPYC, Intel Xeon).", "rev-vdW-DF2 single point on a slab in our DFT code, with a search for lower electronic states, 9 runs (84 to 108 atoms): 63 to 1,096 s each on 16 vCPUs (AMD EPYC, Intel Xeon).", "r²SCAN+rVV10 single point on a slab in our DFT code, with a search for lower electronic states, 5 runs (84 to 100 atoms): 90 to 285 s each on 16 vCPUs (AMD EPYC, Intel Xeon).", "optB88-vdW single point on a slab in our DFT code, with a search for lower electronic states, 5 runs (84 to 100 atoms): 31 to 58 s each on 16 vCPUs (AMD EPYC, Intel Xeon).", "RPBE single point on a slab in our DFT code, with a search for lower electronic states, 5 runs (84 to 100 atoms): 31 to 112 s each on 16 vCPUs (AMD EPYC, Intel Xeon).", "rev-vdW-DF2 force constants of an adsorbate by finite differences in our DFT code, 7 runs (86 to 108 atoms): 117 to 571 s each on 16 vCPUs (AMD EPYC, Intel Xeon).", "r²SCAN+rVV10 single point on a slab in our DFT code, with a search for lower electronic states, 3 runs (104 to 108 atoms): 401 to 637 s each on 32 vCPUs (AMD EPYC, Intel Xeon).", "optB88-vdW single point on a slab in our DFT code, with a search for lower electronic states, 3 runs (104 to 108 atoms): 104 to 147 s each on 32 vCPUs (AMD EPYC).", "RPBE single point on a slab in our DFT code, with a search for lower electronic states, 3 runs (104 to 108 atoms): 77 to 217 s each on 32 vCPUs (AMD EPYC, Intel Xeon)."]}